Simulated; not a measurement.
{"formula": "Y5IrIn2", "space_group": "Pnma", "property": "relaxed structure and formation energy", "method": {"name": "r²SCAN", "program": "dft", "known_error": "On alloys and other crystals with few anions or none in our tests, it missed measured formation enthalpies by 0.05 eV per atom and volumes by 1.5% on average. Its competing phases and elements may have used any of our builds. Put on one zero, their energies agreed within 0.13 meV per atom in nine of ten, but about one magnetic run in fifty ended in another state."}, "notes": ["A learned potential took the relaxation's first steps, and DFT finished it. No distortion of lower symmetry was looked for, except any that an order of spins or orbitals brings, so the crystal may be unstable against one.", "The values with spin–orbit coupling rest on a further run, with no atom moved. All the others leave it out.", "The hull is built from a list of measured and predicted phases of these elements, in the same method. Most of those were relaxed by a learned potential and then loosely by DFT, which in a few left the potential's cell as it was.", "In our tests the cohesive energies of 22 transition metals missed by 0.4 eV per atom on average, and a compound carries its elements' errors in proportion.", "The states at the Fermi level are averaged over about 0.1 eV.", "A label such as Y1 counts that element's sites, in the structure's order.", "The formation energy is relative to hcp Y (ferromagnetic in r²SCAN, unlike the real metal; the moments lower that metal by about 40 meV per Y atom), fcc Ir and tetragonal In.", "Our list of phases has no other structure of this formula, so none was compared."], "values": {"formation_energy_eV_per_atom": -0.662, "energy_above_hull_meV_per_atom": 0, "cohesive_energy_eV_per_atom": 4.73, "band_gap_eV": 0.0, "states_at_fermi_level_per_eV_per_atom": 0.53, "unenhanced_sommerfeld_coefficient_mJ_per_K2_per_mol_of_atoms": 1.25, "density_g_per_cm3": 6.59, "volume_Å3_per_atom": 27.28, "magnetic_order": "none", "formation_energy_with_spin_orbit_eV_per_atom": -0.66, "band_gap_with_spin_orbit_eV": 0.0, "states_at_fermi_level_with_spin_orbit_per_eV_per_atom": 0.54, "dimensions_of_bonding": 3, "is_polar": false, "nearest_neighbours_Å": {"Y–Ir": 2.8, "Y–In": 3.15}, "neighbours": {"Y1": "1 Ir at 2.88 Å, 4 In (2 at 3.15 and 2 at 3.26 Å) and 6 Y at 3.49 to 3.66 Å", "Y2": "1 Ir at 2.80 Å, 4 In (2 at 3.21 and 2 at 3.32 Å) and 3 Y (1 at 3.67 and 2 at 3.70 Å)", "Y3": "1 Ir at 2.82 Å, 4 In (2 at 3.17 and 2 at 3.23 Å) and 5 Y at 3.55 to 3.67 Å", "Y4": "2 Ir at 2.90 and 2.94 Å (111° apart), 3 In (1 at 3.30, 1 at 3.31 and 1 at 3.47 Å) and 5 Y at 3.33 to 3.70 Å", "Ir": "7 Y at 2.80 to 2.94 Å", "In": "9 Y at 3.15 to 3.47 Å"}, "shortest_distances_of_other_pairs_Å": {"Ir–In": 4.0}, "lowest_mixture_of_other_formulas": [{"formula": "Y3In2", "space_group": "I4/mcm", "share_of_atoms": 0.455, "formation_energy_eV_per_atom": -0.592, "structure_is_by_analogy": true}, {"formula": "Y5Ir3", "space_group": "P4/ncc", "share_of_atoms": 0.273, "formation_energy_eV_per_atom": -0.832, "structure_is_from": "the Materials Project"}, {"formula": "Y8IrIn3", "space_group": "P6_3mc", "share_of_atoms": 0.273, "formation_energy_eV_per_atom": -0.608, "structure_is_by_analogy": true}], "energy_above_that_mixture_meV_per_atom": 0}, "structure": {"cell": {"a": 12.52, "b": 9.367, "c": 7.445}, "sites": [["Y", "4c", -0.0003, 0.25, 0.0415], ["Y", "4c", 0.1952, 0.25, 0.6121], ["Y", "4c", 0.2776, 0.25, 0.1388], ["Y", "8d", 0.0775, 0.5294, 0.3224], ["Ir", "4c", -0.0004, 0.25, 0.429], ["In", "8d", 0.1638, 0.002, 0.9056]], "relaxed_in": "r²SCAN", "before_relaxation": {"source": "a guess, made by putting other elements into another crystal's structure, and relaxing or resizing it with learned potentials", "space_group": "Pnma", "cell": {"a": 12.34, "b": 9.315, "c": 7.596}, "sites": [["Y", "4c", 0.0009, 0.25, 0.0475], ["Y", "4c", 0.1951, 0.25, 0.6203], ["Y", "4c", 0.2833, 0.25, 0.1498], ["Y", "8d", 0.0749, 0.5342, 0.3212], ["Ir", "4c", 0.0049, 0.25, 0.4306], ["In", "8d", 0.1647, 0.0056, 0.9149]]}}, "notes_on_the_results": {"notes": ["The relaxed crystal is itself among the listed phases, one built by analogy with a form of Y₅IrBi₂.", "No lower state came from starting with parallel or opposed spins."]}, "run_times": {"relaxation_and_ground_state": ["The learned potential PET-MAD, first guess at the structure, which DFT may not use (32 atoms): 19 s on 4 vCPUs (Intel Xeon).", "r²SCAN single point (32 atoms, 12 k-points, spin-polarised): 4.4 min on 4 vCPUs (Intel Xeon).", "r²SCAN single point, 14 runs: from 15 s (32 atoms, 120 k-points) to 4.0 min (64 atoms, 24 k-points, spin-polarised, light settings) on 16 vCPUs, summing to 18 min.", "r²SCAN relaxation (32 atoms, 54 k-points, 6 steps): 63 s on 16 vCPUs (Intel Xeon).", "r²SCAN single point with band energies (32 atoms, 72 k-points, bands at 72 k-points): 72 s on 16 vCPUs (Intel Xeon).", "r²SCAN single point with density of states (32 atoms, 24 k-points, 192-point k-mesh for the density of states): 75 s on 16 vCPUs (Intel Xeon).", "r²SCAN+SOC single point with density of states (32 atoms, 24 k-points, 192-point k-mesh for the density of states): 2.2 min on 16 vCPUs (Intel Xeon).", "Together these used 6.7 vCPU-hours."]}}